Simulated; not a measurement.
{"formula": "K6CdTe4", "space_group": "P6_3mc", "property": "orbital make-up of the electronic states", "method": {"name": "r²SCAN+rVV10, with Löwdin's projections of the states", "program": "our DFT code", "known_error": "In our tests on 61 crystals, our DFT code and VASP agreed within 0.05 eV on a centre and 1 point on a share nine times in ten, but another choice of orbitals often changes a share by 10 to 60% of itself, and typically moves a centre by 0.1 eV, or by 0.3 for an early metal's d and 0.7 for a metal's p."}, "notes": ["Our DFT code projects the states on free atoms' orbitals, made orthogonal by Löwdin's method, and our own script averages over energy, so counts and shares are approximate.", "A shell's centre is the mean energy of the middle 80% of its filled states, over all its element's atoms, and its marks are the means around their 10% and 90% points. Its count includes its share of the bonds, so a formally empty shell has one too.", "In our tests against measurement (in arXiv:1505.05245 and arXiv:2007.11150), r²SCAN put the d states of Zn and Cd 1.6 to 3.2 eV too high.", "Energies are from the valence-band top, and states are counted down to −17 eV. A shell may have gaps between its marks, so its centre is a mean and needn't be a level. Weight in a distant band can pull a mark far out, and the centre too.", "The shares of the highest filled and the lowest empty state are means over any states that are degenerate with them. Those within 0.3 eV can differ, since a flatter band nearby can outweigh that state.", "These states are calculated without spin–orbit coupling, which would split Te 5p.", "The remaining notes are on the crystal's structure and ground state.", "The gap in r²SCAN+rVV10 is typically 20 to 30% too narrow, by our tests.", "With spin–orbit coupling a gap in r²SCAN+rVV10 is usually too narrow, so it needn't be nearer the real one than the gap without."], "caution": "Some of these results are doubtful; see the notes after them.", "values": {"filled_shells": {"K 3p": {"electrons_per_atom": 6.0, "centre_eV": -13.83, "lower_mark_eV": -13.9, "upper_mark_eV": -13.7}, "Cd 4d": {"electrons_per_atom": 10.0, "centre_eV": -7.84, "lower_mark_eV": -8.4, "upper_mark_eV": -7.7}, "Te 5s": {"electrons_per_atom": 1.8, "centre_eV": -9.6, "lower_mark_eV": -9.7, "upper_mark_eV": -8.6}, "Te 5p": {"electrons_per_atom": 5.3, "centre_eV": -0.89, "lower_mark_eV": -2.1, "upper_mark_eV": -0.4}}, "shares_within_0.3_eV_of_the_valence_band_top_percent": {"Te 5p": 96, "Cd 4d": 1, "the rest": 3}, "shares_within_0.3_eV_of_the_conduction_band_bottom_percent": {"Te 5s": 13, "Te 5p": 10, "the rest": 78}, "shares_of_the_highest_filled_state_percent": {"Te 5p": 97, "Cd 4d": 1, "the rest": 2}, "shares_of_the_lowest_empty_state_percent": {"Te 5s": 16, "Te 5p": 5, "the rest": 79}}, "structure": {"cell": {"a": 11.068, "c": 8.156}, "sites": [["K", "6c", 0.1499, 0.8501, 0], ["K", "6c", 0.4788, 0.5212, 0.3098], ["Cd", "2b", "1/3", "2/3", 0.6856], ["Te", "2b", "1/3", "2/3", 0.0381], ["Te", "6c", 0.1906, 0.8094, 0.5815]], "relaxed_in": "r²SCAN+rVV10", "starting_structure": "a calculated one from the Materials Project"}, "ground_state": {"method": "r²SCAN+rVV10", "program": "our DFT code", "energy_above_hull_meV_per_atom": 0, "magnetic_order": "none"}, "notes_on_the_results": {"notes": ["The highest energy at which K 3p holds most of the states is −13.67 eV, and the next band begins 3.80 eV above that.", "The rest of the states lies in shells that aren't named, such as most elements' outer s, or in no orbital, as between the atoms. At the conduction-band bottom it is so large that the named shells are a poor description. Most metals' empty p shells aren't projected on, so their neighbours' counts and shares take in part of that weight.", "The remaining notes are on the crystal's structure and ground state.", "The ground state's band edges weren't searched for again with spin–orbit coupling, so its gap with that may be too wide."]}, "run_times": {"this_property": ["Our DFT code, r²SCAN+rVV10 single point with density of states (22 atoms, 3×3×3 k-mesh, 252-point k-mesh for the density of states): 93 s on 16 vCPUs (AMD EPYC)."]}}